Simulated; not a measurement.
{"formula": "YAuGe", "space_group": "P6_3mc", "property": "plasma frequency and Fermi velocity", "method": {"name": "r²SCAN", "program": "The DFT code and BoltzTraP2 26.3.1", "known_error": "In our tests on 28 metals, its plasma frequencies missed the measured ones by 13% in the median and were mostly too high, most of all in the magnets Fe and FeSn, at 1.7 and 2.6 times the measured."}, "notes": ["BoltzTraP2 interpolated the bands from 336 irreducible k-points. The sums over the Fermi surface are at 300 K, without spin–orbit coupling. The plasma frequency is Drude's, unscreened. All electrons are taken to have one mean free path λ, which isn't calculated. Correlations that make electrons heavier are left out."], "caution": "Some of these results are doubtful; see the notes after them.", "values": {"plasma_frequency_eV": 1.2, "rms_fermi_velocity_1e5_m_per_s": 2.83, "resistivity_times_mean_free_path_1e-16_ohm_m2": 139, "lowest_plasma_frequency_eV": 0.8, "highest_plasma_frequency_eV": 1.36, "resistivity_times_mean_free_path_along_best_axis_1e-16_ohm_m2": 109, "resistivity_times_mean_free_path_along_worst_axis_1e-16_ohm_m2": 295}, "structure": {"cell": {"a": 4.422, "c": 7.414}, "sites": [["Y", "2a", 0, 0, 0], ["Au", "2b", "1/3", "2/3", 0.2163], ["Ge", "2b", "1/3", "2/3", 0.7914]], "relaxed_in": "r²SCAN", "starting_structure": "a measured one from the Crystallography Open Database"}, "ground_state": {"method": "r²SCAN", "program": "dft", "energy_above_hull_meV_per_atom": 0, "magnetic_order": "none"}, "notes_on_the_results": {"notes": ["The plasma frequency is 1.36 eV in the ab plane and 0.80 along c, with a root mean square of 1.20.", "The resistivity times λ is 109 × 10⁻¹⁶ Ω m² in the ab plane and 295 along c, with a harmonic mean of 139.", "In this method it has few carriers, whose number rests on a slight overlap of the bands, so these figures are only rough.", "The remaining notes are on the crystal's structure and ground state.", "Learned potentials relaxed some other structures of this formula and put them higher, and DFT didn't calculate them, so one may still be lower.", "Spin–orbit coupling takes the ground state's density of states at the Fermi level from 0.13 to 0.10 per eV per atom."]}, "run_times": {"this_property": ["r²SCAN single point with band energies, 2 runs (6 atoms, 486 k-points): 9 s (bands at 64 k-points) and 13 s (bands at 135 k-points) on 4 vCPUs (AMD EPYC).", "r²SCAN single point with band energies, 3 runs (6 atoms, 486 k-points): from 20 s (bands at 336 k-points) to 23 s (bands at 320 k-points) on 16 vCPUs (AMD EPYC), summing to 66 s.", "BoltzTraP2, band interpolation and Boltzmann transport, 3 runs (6 atoms, 5 bands): from 3 s (135 irreducible k-points) to 5 s (64 irreducible k-points) on 4 vCPUs (Intel Xeon), summing to 12 s.", "Together these used 20 vCPU-minutes."]}}